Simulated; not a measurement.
{"material": "amorphous Ge₅₆Ti₄₄ oxide", "family": "optical oxide films and glasses", "design": {"base": "Ge", "second": "Ti", "second_percent": 44, "third": null, "third_percent": 0, "fourth": null, "fourth_percent": 0}, "nominal_atomic_percent": {"Ge": 18.67, "O": 66.67, "Ti": 14.67}, "method": "One cell of this glass, which learned potentials quenched from the melt and DFT then relaxed. One cell's values scatter about the glass's. Springs kept the hot anions from pairing. So fast a quench leaves more disorder than a real glass has, and the composition may really crystallise or unmix. VASP then calculated the cells in r²SCAN+rVV10 at one k-point, without spin. A cell counts as relaxed if no force is over 0.15 eV/Å. A learned potential proposes how the ions follow a strain or a field, and directions in which it slides are pinned. That can leave one cell's modulus a fifth too high. The moduli are Voigt's averages, an upper bound. Neighbours are counted within 1.32 times the cation's usual distance to its three nearest anions, and their means are over the cations. The mean bond length averages each kind of bond's median. The formation energy is from the elements' crystals and molecules, whose runs had their own cutoff and k-meshes, with no correction. The electrons' responses are plain r²SCAN's. The spectrum is of independent electrons on a finer mesh, with the empty bands raised by HSE06's shift. Tauc's line is fitted where α is 30,000 to 200,000 per cm, and no gap is given where it ends well below the cells' lowest transitions. The index is at 633 nm, from ε∞ in a finite field, with that spectrum's dispersion.", "check_against_measurements": {"summary": "Against measurements on dense films and bulk glasses of oxides and oxynitrides, this method's mean error, and its root-mean-square error in a change, were: density 1% low and 5% (45 cases); Young's modulus 18% low and 21% (29 cases); index 1% high and 3% (34 cases); dielectric constant κ 3% low and 37% (76 cases); Tauc gap 13% low and 23% (31 cases, and 1 with no value). Over amorphous materials of all sorts, they were 1% high and 2% for 50 bond lengths, and 1% high and 13% for 53 coordination numbers. No formation energy or thermal conductivity was compared.", "properties": {"density": {"bar": "met", "least_change_taken_as_resolved": "12%"}, "Young's modulus": {"bar": "missed, with an error in a change of 21% (23% among films), against a bar of 11% and 64% for predicting no change", "least_change_taken_as_resolved": "26%"}, "refractive index": {"bar": "missed, with an error in a change of 4.1% among films, against a bar of 3.5% and 19% for predicting no change", "least_change_taken_as_resolved": "7%"}, "dielectric constant κ": {"bar": "missed, with an error in a change of 37% (45% among films), against a bar of 15% and 90% for predicting no change", "least_change_taken_as_resolved": "57%"}, "Tauc gap": {"bar": "missed, with an error in a change of 23%, against a bar of 9% and 39% for predicting no change", "least_change_taken_as_resolved": "26%"}, "mean bond length": {"bar": "missed, with an error in a change of 2.7% among films, against a bar of 2% and 22% for predicting no change", "least_change_taken_as_resolved": "4%"}, "mean coordination number": {"bar": "missed, with an error in a change of 13% (15% among films), against a bar of 10% and 69% for predicting no change", "least_change_taken_as_resolved": "17%"}}}, "atoms_in_the_cell": {"Ge": 19, "O": 68, "Ti": 15}, "density_g_per_cm3": 3.721, "youngs_modulus_gpa": 54.132, "mean_coordination": 4.529, "mean_bond_length_angstrom": 1.825, "formation_energy_ev_per_atom": -2.389, "static_dielectric_constant": 10.853, "refractive_index": 1.914, "tauc_gap_ev": 4.466, "bulk_modulus_gpa": 39.473, "shear_modulus_gpa": 21.288, "electronic_dielectric_constant": 3.523, "hse06_gap_between_levels_at_gamma_ev": 4.437, "failures": [], "structure_from_the_learned_potential": {"cubic_cell_side_angstrom": 11.29, "positions_angstrom": {"Ge": [[4.453, 0.516, 9.074], [10.014, 5.0, 10.703], [7.069, 1.42, 1.749], [10.059, 6.567, 6.98], [0.02, 7.483, 9.595], [0.685, 4.1, 6.806], [9.092, 9.121, 5.379], [7.258, 5.263, 7.416], [0.316, 7.607, 1.384], [4.846, 1.103, 5.813], [9.49, 5.811, 2.376], [9.384, 10.931, 7.885], [7.474, 0.41, 10.169], [6.349, 8.163, 5.914], [4.613, 7.842, 10.711], [4.078, 8.917, 7.726], [10.086, 3.409, 4.312], [6.96, 5.721, 10.566], [1.213, 10.492, 1.443]], "O": [[1.607, 1.269, 5.402], [10.155, 7.416, 2.348], [6.875, 2.905, 2.733], [6.449, 4.543, 0.45], [0.378, 3.57, 5.122], [5.65, 9.361, 7.012], [7.493, 8.792, 4.762], [1.976, 9.762, 4.242], [4.558, 9.426, 0.111], [1.483, 8.795, 1.81], [5.97, 4.697, 4.235], [8.622, 9.668, 6.992], [6.359, 3.909, 6.708], [9.842, 3.522, 9.856], [2.878, 11.068, 1.86], [8.37, 0.451, 2.364], [4.62, 1.437, 7.571], [0.356, 5.783, 6.986], [8.321, 0.789, 8.667], [1.411, 8.402, 9.121], [6.495, 1.358, 5.318], [10.237, 1.998, 3.385], [1.108, 10.413, 7.178], [3.793, 4.052, 8.936], [11.289, 2.811, 7.724], [0.722, 0.309, 2.797], [5.935, 11.1, 9.592], [10.055, 7.593, 8.383], [10.042, 5.07, 3.832], [7.755, 5.932, 2.42], [8.666, 6.099, 10.51], [2.899, 1.951, 3.35], [3.121, 8.492, 6.386], [7.309, 1.734, 0.012], [5.653, 0.445, 1.854], [10.37, 1.055, 10.745], [3.321, 4.172, 0.696], [4.823, 5.844, 2.391], [6.565, 5.072, 8.995], [10.045, 4.7, 1.133], [3.954, 11.165, 5.05], [4.3, 7.747, 8.987], [6.243, 7.26, 10.922], [2.368, 3.651, 6.67], [10.527, 10.339, 1.486], [9.931, 7.582, 5.57], [5.126, 7.497, 4.89], [1.127, 0.935, 8.813], [1.214, 6.113, 1.521], [4.194, 5.451, 6.259], [9.006, 5.165, 7.205], [3.778, 1.536, 10.29], [1.3, 3.139, 10.418], [8.378, 10.375, 10.85], [9.887, 10.281, 4.382], [10.824, 8.202, 11.142], [3.443, 6.854, 0.247], [1.071, 10.582, 10.954], [10.212, 0.622, 6.711], [3.426, 10.387, 8.651], [10.54, 10.212, 9.06], [0.16, 5.791, 10.038], [7.06, 6.91, 6.893], [8.552, 3.262, 5.158], [4.299, 2.784, 5.441], [2.957, 7.059, 3.773], [4.544, 9.285, 3.115], [2.936, 4.609, 3.767]], "Ti": [[6.797, 3.141, 4.915], [11.216, 2.306, 9.662], [4.23, 3.951, 7.133], [10.036, 0.182, 3.014], [1.317, 10.263, 8.978], [3.117, 3.262, 10.431], [2.512, 3.079, 4.599], [10.203, 10.577, 10.969], [6.364, 4.815, 2.277], [3.024, 5.732, 1.585], [2.283, 0.234, 3.979], [3.392, 8.654, 4.494], [4.531, 10.317, 1.71], [0.691, 0.87, 6.961], [4.313, 5.85, 4.362]]}}, "structure_relaxed_by_dft": {"cubic_cell_side_angstrom": 11.245, "positions_angstrom": {"Ge": [[4.411, 0.504, 9.082], [9.976, 4.971, 10.709], [7.05, 1.428, 1.743], [10.027, 6.557, 6.919], [0.009, 7.452, 9.546], [0.696, 4.106, 6.797], [9.077, 9.101, 5.305], [7.261, 5.223, 7.362], [0.297, 7.608, 1.395], [4.832, 1.066, 5.829], [9.425, 5.827, 2.402], [9.344, 10.897, 7.83], [7.449, 0.416, 10.127], [6.344, 8.14, 5.875], [4.555, 7.789, 10.655], [4.04, 8.857, 7.68], [10.034, 3.418, 4.301], [6.926, 5.699, 10.531], [1.233, 10.47, 1.406]], "O": [[1.613, 1.274, 5.324], [10.081, 7.441, 2.358], [6.838, 2.893, 2.74], [6.386, 4.501, 0.438], [0.37, 3.572, 5.116], [5.621, 9.321, 6.985], [7.469, 8.766, 4.692], [1.956, 9.726, 4.19], [4.491, 9.393, 0.068], [1.505, 8.768, 1.782], [5.929, 4.671, 4.228], [8.586, 9.637, 6.922], [6.339, 3.862, 6.688], [9.782, 3.489, 9.868], [2.9, 11.03, 1.843], [8.345, 0.449, 2.356], [4.567, 1.435, 7.575], [0.394, 5.8, 6.958], [8.286, 0.804, 8.622], [1.402, 8.362, 9.053], [6.481, 1.305, 5.319], [10.229, 2.058, 3.298], [1.123, 10.389, 7.102], [3.766, 4.028, 8.946], [0.008, 2.827, 7.729], [0.75, 0.364, 2.742], [5.909, 11.046, 9.567], [9.974, 7.549, 8.353], [9.92, 5.103, 3.894], [7.685, 5.936, 2.399], [8.632, 6.083, 10.524], [2.984, 1.949, 3.327], [3.076, 8.438, 6.337], [7.297, 1.752, 0.011], [5.637, 0.445, 1.847], [10.323, 1.004, 10.697], [3.292, 4.141, 0.777], [4.796, 5.833, 2.387], [6.548, 5.073, 8.942], [10.001, 4.682, 1.194], [3.934, 11.091, 5.048], [4.264, 7.664, 8.926], [6.19, 7.23, 10.902], [2.371, 3.6, 6.657], [10.503, 10.292, 1.485], [9.942, 7.575, 5.502], [5.103, 7.459, 4.869], [1.128, 0.928, 8.762], [1.159, 6.092, 1.548], [4.187, 5.425, 6.265], [9.01, 5.116, 7.133], [3.738, 1.515, 10.312], [1.289, 3.105, 10.432], [8.327, 10.311, 10.809], [9.907, 10.275, 4.346], [10.764, 8.205, 11.087], [3.382, 6.819, 0.259], [1.104, 10.541, 10.878], [10.182, 0.655, 6.673], [3.401, 10.324, 8.622], [10.501, 10.161, 8.997], [0.167, 5.767, 10.031], [7.102, 6.878, 6.815], [8.506, 3.185, 5.142], [4.312, 2.759, 5.435], [2.946, 7.014, 3.692], [4.524, 9.241, 3.093], [2.925, 4.588, 3.774]], "Ti": [[6.752, 3.089, 4.896], [11.163, 2.29, 9.646], [4.223, 3.927, 7.146], [10.026, 0.226, 2.98], [1.305, 10.228, 8.921], [3.099, 3.252, 10.455], [2.521, 3.046, 4.588], [10.143, 10.477, 10.925], [6.314, 4.797, 2.262], [2.975, 5.728, 1.635], [2.324, 0.232, 3.911], [3.352, 8.603, 4.443], [4.54, 10.262, 1.674], [0.707, 0.889, 6.903], [4.312, 5.808, 4.357]]}}, "run_times": ["melt and quench on the learned potential PET-MAD-S 1.6 (with VASP's single points, to correct its pressure), 6 runs (102 atoms): 5,621 to 11,117 s each on 4 vCPUs (AMD EPYC, Intel Xeon).", "r²SCAN+rVV10 relaxation in VASP, 6 runs (102 atoms): 850 to 3,802 s each on 16 vCPUs (AMD EPYC, Intel Xeon).", "r²SCAN response to a field in VASP, 4 runs (102 atoms): 1,979 to 2,635 s each on 16 vCPUs (AMD EPYC, Intel Xeon).", "r²SCAN+rVV10 force constants in VASP, 4 runs (102 atoms): 1,360 to 2,421 s each on 16 vCPUs (AMD EPYC, Intel Xeon).", "r²SCAN+rVV10 elastic constants in VASP, 6 runs (102 atoms): 1,976 to 6,214 s each on 16 vCPUs (AMD EPYC, Intel Xeon).", "HSE06 levels in VASP, 4 runs (102 atoms): 368 to 459 s each on 16 vCPUs (AMD EPYC).", "r²SCAN optical spectrum in VASP, 4 runs (102 atoms): 670 to 1,221 s each on 16 vCPUs (AMD EPYC, Intel Xeon)."]}